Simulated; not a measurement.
{"material": "Mo(110) on Ti₂N(101) (anti-rutile structure)", "family": "metal films on conducting carbides and nitrides", "design": {"metal": "Mo(110)", "substrate": "Ti2N(101)"}, "interface": "Mo(110) on Ti₂N(101) (anti-rutile structure)", "metal_structure": "bcc", "model": "A clean film on a clean face, at 0 K. It is strained to a common cell with at least six of its atoms to a layer, and never to a smaller one or a multiple of that, even where the two lattices match, so it usually meets the face at many different sites. The work of adhesion is the work to part them, or twice the metal's surface energy if that is less. The contact angle follows from it by the Young–Dupré equation.", "method": "r²SCAN+rVV10 with PAW at 450 eV, in the DFT code. The learned potential PET-MAD searched for the face's reconstruction and the film's placing, and DFT relaxed the lowest that it found, with the ceramic's lower half held and the film's outer layers rigid. There is no dipole correction. Each material's crystal and surface energy, and an insulator's band edges, were calculated once beforehand, and aren't among this design's timed runs.", "check_against_measurements": {"summary": "The work of adhesion was compared with published wetting, mostly read at second hand (Samsonov 1980, Xiao 1996, Nicholas 1998, Frage 2002, and others). Nearly all is of liquid drops, whose works were divided by 0.78, the median ratio of the liquids' measured tensions to the calculated surface energies. Only six pairs on these crystals were scored, too few for a verdict. Changes between Ag, Cu, Co and Ni on TiN were 0.89 J/m² off, against 1.68 for predicting none. The one change of substrate was 2.7 J/m² off, against a single doubtful angle for Co on ZrN, so the least change is supported only for a change of metal. On TiN and TiC, Ag, Cu, Co and Sn came out 0.5 to 1.2 J/m² too high. Pairs that reacted in the laboratory or were disputed were left out, though some are allowed here, such as Co on TiC. The angle was not scored, and the height is unchecked. Those six are all on the rock salt structure. Two that were found later, Cu on Mo₂C and Ag on Ti₂SnC, were missed by 0.1 and 0.2 J/m². The second was calculated to wet fully, so its value is just twice silver's surface energy. The other structures are unchecked, as are films of Sb, Bi and compounds.", "properties": {"work of adhesion": {"bar": "missed, with an error in a change of 1.30 J/m² where at most 0.45 was allowed, on 4 independent changes where 8 were needed", "least_change_taken_as_resolved": "1.5 J/m²"}}}, "caution": "Some of these results are doubtful; see the notes after them.", "work_of_adhesion_J_per_m2": 3.77, "work_to_part_J_per_m2": 3.77, "work_to_part_before_sides_relax_J_per_m2": 5.21, "work_to_part_by_PET_MAD_J_per_m2": 3.35, "given_back_as_sides_relax_J_per_m2": {"film": 1.3, "ceramic": 0.15}, "contact_angle_degrees": 83, "metal_surface_energy_J_per_m2": 3.37, "ceramic_surface_energy_mean_of_both_faces_J_per_m2": 2.99, "first_layer_above_highest_ceramic_atom_angstrom": 1.95, "first_layer_to_nearest_ceramic_atom": {"Mo–Ti": {"least_angstrom": 2.44, "mean_angstrom": 2.67, "film_atoms": 13, "film_atoms_near_the_least": 11, "near_means_within_angstrom": 0.35}, "Mo–N": {"least_angstrom": 2.12, "mean_angstrom": 2.92, "film_atoms": 13, "film_atoms_near_the_least": 5, "near_means_within_angstrom": 0.35}}, "in_the_top_angstrom_of_a_cell_of_the_bare_face": "2 Ti and 2 N", "area_angstrom2": 85.3, "film_principal_strains": [-0.0023, -0.0583], "angle_as_laid_between_film_shortest_in_plane_bond_and_face_shortest_repeat_degrees": 30.4, "k_mesh": [5, 2, 1], "crystals": ["Ti₂N is indexed in P42/mnm, with a = 4.925 Å, c = 3.019 Å, as DFT relaxed it. It started from the Crystallography Open Database's entry 1100031, which PET-MAD relaxed first."], "structure_relaxed_by_PET_MAD": {"cell_angstrom": [[0.0, 4.925, 0.0], [-17.329, 0.0, 0.0], [0.0, 0.0, 28.759]], "elements": ["Ti", "Ti", "Ti", "Ti", "Ti", "Ti", "N", "N", "N", "N", "N", "N", "Ti", "Ti", "Ti", "Ti", "Ti", "Ti", "Ti", "Ti", "Ti", "Ti", "Ti", "Ti", "N", "N", "N", "N", "N", "N", "Ti", "Ti", "Ti", "Ti", "Ti", "Ti", "Ti", "Ti", "Ti", "Ti", "Ti", "Ti", "N", "N", "N", "N", "N", "N", "Ti", "Ti", "Ti", "Ti", "Ti", "Ti", "Ti", "Ti", "Ti", "Ti", "Ti", "Ti", "N", "N", "N", "N", "N", "N", "Ti", "Ti", "Ti", "Ti", "Ti", "Ti", "Mo", "Mo", "Mo", "Mo", "Mo", "Mo", "Mo", "Mo", "Mo", "Mo", "Mo", "Mo", "Mo", "Mo", "Mo", "Mo", "Mo", "Mo", "Mo", "Mo", "Mo", "Mo", "Mo", "Mo", "Mo", "Mo", "Mo", "Mo", "Mo", "Mo", "Mo", "Mo", "Mo", "Mo", "Mo", "Mo", "Mo", "Mo", "Mo", "Mo", "Mo", "Mo", "Mo", "Mo", "Mo", "Mo", "Mo", "Mo", "Mo", "Mo", "Mo", "Mo"], "positions_angstrom": [[-4.244, 3.407, 5.503], [-10.02, 3.407, 5.503], [-15.796, 3.407, 5.503], [-1.361, 3.975, 5.5], [-7.138, 3.975, 5.5], [-12.914, 3.975, 5.5], [-0.214, 2.407, 5.941], [-5.99, 2.407, 5.941], [-11.767, 2.407, 5.941], [-3.103, 0.056, 5.941], [-8.88, 0.056, 5.941], [-14.656, 0.056, 5.941], [-1.957, 1.556, 6.743], [-7.734, 1.556, 6.743], [-13.51, 1.556, 6.743], [-4.846, 0.906, 6.745], [-10.623, 0.906, 6.745], [-16.399, 0.906, 6.745], [-0.134, 3.438, 7.863], [-5.91, 3.438, 7.863], [-11.686, 3.438, 7.863], [-3.022, 3.948, 7.863], [-8.798, 3.948, 7.863], [-14.575, 3.948, 7.863], [-1.834, 2.455, 8.602], [-7.61, 2.455, 8.602], [-13.387, 2.455, 8.602], [-4.722, 0.007, 8.602], [-10.498, 0.007, 8.602], [-16.274, 0.007, 8.602], [-3.486, 1.462, 9.362], [-9.263, 1.462, 9.362], [-15.039, 1.462, 9.362], [-0.598, 1.001, 9.362], [-6.374, 1.001, 9.362], [-12.151, 1.001, 9.362], [-1.732, 3.432, 10.464], [-7.513, 3.436, 10.429], [-13.298, 3.43, 10.416], [-4.615, 3.971, 10.427], [-10.401, 3.952, 10.418], [-16.193, 3.954, 10.439], [-3.401, 2.492, 11.213], [-9.184, 2.471, 11.18], [-14.975, 2.452, 11.172], [-0.526, 4.908, 11.243], [-6.307, 4.919, 11.185], [-12.072, 4.921, 11.159], [-5.129, 1.558, 11.816], [-10.882, 1.52, 11.884], [-16.687, 1.518, 11.941], [-2.24, 0.946, 11.95], [-8.014, 0.943, 11.906], [-13.778, 0.921, 11.893], [-3.316, 3.396, 13.15], [-9.065, 3.392, 13.052], [-14.815, 3.322, 13.031], [-0.405, 4.091, 13.237], [-6.179, 4.078, 13.09], [-11.939, 3.995, 13.006], [-5.113, 2.495, 13.582], [-10.792, 2.516, 13.749], [-16.528, 2.489, 13.799], [-2.232, 4.974, 13.896], [-7.933, 4.926, 13.784], [-13.651, 4.814, 13.749], [-0.999, 1.65, 14.343], [-6.813, 1.662, 14.328], [-12.516, 1.515, 14.312], [-4.029, 0.961, 14.294], [-9.682, 0.916, 14.349], [-15.421, 0.795, 14.311], [-17.034, 5.247, 16.548], [-15.972, 3.087, 15.792], [-14.333, 5.928, 16.673], [-19.625, 4.712, 16.11], [-18.359, 2.553, 16.668], [-22.47, 4.362, 16.285], [-20.952, 2.137, 16.568], [-25.142, 4.063, 15.765], [-23.612, 6.643, 16.721], [-28.018, 3.62, 15.683], [-26.256, 6.449, 16.676], [-30.717, 3.726, 15.632], [-28.972, 6.154, 16.686], [-16.308, 6.524, 18.779], [-14.972, 4.216, 18.675], [-13.614, 1.979, 18.825], [-19.0, 6.051, 18.783], [-17.648, 3.84, 18.762], [-21.612, 5.646, 18.72], [-20.347, 3.426, 18.738], [-24.316, 5.269, 18.748], [-22.968, 3.052, 18.785], [-26.971, 4.907, 18.683], [-25.617, 2.676, 18.79], [-29.641, 4.56, 18.645], [-28.27, 2.328, 18.814], [-16.976, 5.128, 21.036], [-15.643, 2.855, 21.036], [-14.31, 5.507, 21.036], [-19.642, 4.75, 21.036], [-18.31, 2.476, 21.036], [-22.308, 4.371, 21.036], [-20.976, 2.098, 21.036], [-24.974, 3.992, 21.036], [-23.642, 6.644, 21.036], [-27.641, 3.613, 21.036], [-26.308, 6.265, 21.036], [-30.307, 3.234, 21.036], [-28.974, 5.886, 21.036], [-16.31, 6.454, 23.259], [-14.977, 4.181, 23.259], [-13.644, 1.908, 23.259], [-18.976, 6.075, 23.259], [-17.643, 3.802, 23.259], [-21.642, 5.697, 23.259], [-20.309, 3.424, 23.259], [-24.308, 5.318, 23.259], [-22.975, 3.045, 23.259], [-26.974, 4.939, 23.259], [-25.641, 2.666, 23.259], [-29.64, 4.56, 23.259], [-28.307, 2.287, 23.259]]}, "structure_relaxed_by_DFT": {"cell_angstrom": [[0.0, 4.925, 0.0], [-17.329, 0.0, 0.0], [0.0, 0.0, 28.759]], "elements": ["Ti", "Ti", "Ti", "Ti", "Ti", "Ti", "N", "N", "N", "N", "N", "N", "Ti", "Ti", "Ti", "Ti", "Ti", "Ti", "Ti", "Ti", "Ti", "Ti", "Ti", "Ti", "N", "N", "N", "N", "N", "N", "Ti", "Ti", "Ti", "Ti", "Ti", "Ti", "Ti", "Ti", "Ti", "Ti", "Ti", "Ti", "N", "N", "N", "N", "N", "N", "Ti", "Ti", "Ti", "Ti", "Ti", "Ti", "Ti", "Ti", "Ti", "Ti", "Ti", "Ti", "N", "N", "N", "N", "N", "N", "Ti", "Ti", "Ti", "Ti", "Ti", "Ti", "Mo", "Mo", "Mo", "Mo", "Mo", "Mo", "Mo", "Mo", "Mo", "Mo", "Mo", "Mo", "Mo", "Mo", "Mo", "Mo", "Mo", "Mo", "Mo", "Mo", "Mo", "Mo", "Mo", "Mo", "Mo", "Mo", "Mo", "Mo", "Mo", "Mo", "Mo", "Mo", "Mo", "Mo", "Mo", "Mo", "Mo", "Mo", "Mo", "Mo", "Mo", "Mo", "Mo", "Mo", "Mo", "Mo", "Mo", "Mo", "Mo", "Mo", "Mo", "Mo"], "positions_angstrom": [[-4.244, 3.407, 5.503], [-10.02, 3.407, 5.503], [-15.796, 3.407, 5.503], [-1.361, 3.975, 5.5], [-7.138, 3.975, 5.5], [-12.914, 3.975, 5.5], [-0.214, 2.407, 5.941], [-5.99, 2.407, 5.941], [-11.767, 2.407, 5.941], [-3.103, 0.056, 5.941], [-8.88, 0.056, 5.941], [-14.656, 0.056, 5.941], [-1.957, 1.556, 6.743], [-7.734, 1.556, 6.743], [-13.51, 1.556, 6.743], [-4.846, 0.906, 6.745], [-10.623, 0.906, 6.745], [-16.399, 0.906, 6.745], [-0.134, 3.438, 7.863], [-5.91, 3.438, 7.863], [-11.686, 3.438, 7.863], [-3.022, 3.948, 7.863], [-8.798, 3.948, 7.863], [-14.575, 3.948, 7.863], [-1.834, 2.455, 8.602], [-7.61, 2.455, 8.602], [-13.387, 2.455, 8.602], [-4.722, 0.007, 8.602], [-10.498, 0.007, 8.602], [-16.274, 0.007, 8.602], [-3.486, 1.462, 9.362], [-9.263, 1.462, 9.362], [-15.039, 1.462, 9.362], [-0.598, 1.001, 9.362], [-6.374, 1.001, 9.362], [-12.151, 1.001, 9.362], [-1.742, 3.433, 10.456], [-7.529, 3.435, 10.431], [-13.302, 3.427, 10.42], [-4.626, 3.96, 10.432], [-10.408, 3.949, 10.421], [-16.197, 3.951, 10.434], [-3.408, 2.483, 11.208], [-9.184, 2.467, 11.178], [-14.976, 2.445, 11.161], [-0.533, 4.898, 11.23], [-6.311, 4.906, 11.182], [-12.072, 4.918, 11.154], [-5.126, 1.53, 11.827], [-10.879, 1.516, 11.866], [-16.676, 1.501, 11.902], [-2.236, 0.955, 11.936], [-8.007, 0.949, 11.911], [-13.766, 0.922, 11.877], [-3.325, 3.376, 13.147], [-9.09, 3.387, 13.044], [-14.816, 3.318, 13.005], [-0.428, 4.06, 13.179], [-6.199, 4.037, 13.054], [-11.953, 3.988, 12.984], [-5.092, 2.487, 13.624], [-10.815, 2.512, 13.737], [-16.539, 2.462, 13.726], [-2.212, 4.929, 13.877], [-7.942, 4.9, 13.778], [-13.663, 4.821, 13.732], [-0.977, 1.588, 14.329], [-6.779, 1.595, 14.306], [-12.516, 1.51, 14.3], [-4.004, 0.917, 14.273], [-9.68, 0.939, 14.325], [-15.406, 0.793, 14.286], [-17.011, 5.229, 16.514], [-16.012, 3.073, 15.689], [-14.331, 5.995, 16.66], [-19.658, 4.805, 16.241], [-18.356, 2.592, 16.643], [-22.446, 4.382, 16.286], [-20.946, 2.189, 16.509], [-25.116, 4.093, 15.774], [-23.614, 6.669, 16.691], [-28.071, 3.668, 15.698], [-26.26, 6.474, 16.646], [-30.71, 3.748, 15.62], [-28.985, 6.194, 16.652], [-16.306, 6.56, 18.75], [-14.954, 4.24, 18.62], [-13.592, 2.016, 18.794], [-18.996, 6.103, 18.742], [-17.633, 3.878, 18.735], [-21.615, 5.711, 18.691], [-20.342, 3.474, 18.702], [-24.315, 5.308, 18.714], [-22.961, 3.095, 18.749], [-26.965, 4.943, 18.625], [-25.614, 2.73, 18.743], [-29.631, 4.59, 18.608], [-28.252, 2.364, 18.767], [-16.97, 5.163, 20.999], [-15.637, 2.89, 20.999], [-14.304, 5.542, 20.999], [-19.636, 4.784, 20.999], [-18.303, 2.511, 20.999], [-22.302, 4.405, 20.999], [-20.969, 2.132, 20.999], [-24.968, 4.026, 20.999], [-23.635, 6.678, 20.999], [-27.634, 3.648, 20.999], [-26.301, 6.3, 20.999], [-30.3, 3.269, 20.999], [-28.967, 5.921, 20.999], [-16.303, 6.489, 23.222], [-14.97, 4.216, 23.222], [-13.637, 1.943, 23.222], [-18.969, 6.11, 23.222], [-17.636, 3.837, 23.222], [-21.635, 5.731, 23.222], [-20.302, 3.458, 23.222], [-24.301, 5.352, 23.222], [-22.968, 3.079, 23.222], [-26.967, 4.974, 23.222], [-25.634, 2.7, 23.222], [-29.633, 4.595, 23.222], [-28.3, 2.322, 23.222]]}, "notes_on_the_results": {"known_limit": "The work to part is the strained film's, while the metal's surface energy is the unstrained one. The contact angle, the cap on the work of adhesion and any interface energy therefore mix the two, and may be biased where the strain changes the film's area by over 5%, as it does in this cell. The size of that bias wasn't calculated. "}, "run_times": ["search of a film's placings with PET-MAD (124 atoms): 83 s on 16 vCPUs (Intel Xeon).", "r²SCAN+rVV10 relaxation of a slab, 5 runs (52 to 124 atoms): 73 to 735 s each on 16 vCPUs (AMD EPYC)."]}